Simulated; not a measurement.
{"formula": "Na3CoO4", "space_group": "Fmm2", "property": "refractive index and optical absorption", "method": {"name": "r²SCAN+U by independent particles, moved to HSE06's gap, without excitons, local fields, phonons or spin–orbit coupling", "program": "dft", "known_error": "We have no test on magnets, and in our tests on 54 other crystals with direct gaps over 1.2 eV, it missed the refractive index measured below the gap by 3% on average."}, "notes": ["In a magnet one shift for all transitions is crude, and those within an ion's own shell, which colour many such crystals, are missing.", "The onsets share the error of HSE06's gap. In our tests on 44 magnetic insulators of 3d metals, HSE06 missed the measured gap, mostly an edge of absorption, by 0.7 eV on average, and was usually too wide.", "The remaining notes are on the crystal's structure and ground state.", "In our tests on oxides, the gap in r²SCAN with a U missed measured ones by 0.5 eV on average, and was about as often too wide as too narrow.", "r²SCAN+U can choose the wrong magnetic order, or give one to a crystal that really has none."], "values": {"refractive_index_at_long_wavelengths": 2.09, "electronic_permittivity": 4.35, "refractive_index_at_589_nm": 2.38, "refractive_index_at_589_nm_by_polarisation": {"along a": 2.54, "along b": 2.51, "along c": 2.04}, "birefringence_at_long_wavelengths": 0.377, "birefringence_at_589_nm": 0.509, "abbe_number": null, "onset_of_direct_absorption_at_1_per_μm_eV": 2.41, "onset_above_band_gap_eV": 0.23, "onset_of_direct_absorption_at_10_per_μm_eV": 2.59, "direct_absorption_at_589_nm_per_μm": 0, "efficiency_of_an_ideal_solar_cell_0.5_μm_thick_by_direct_absorption_percent": 12.7}, "structure": {"cell": {"a": 6.877, "b": 8.777, "c": 6.696}, "sites": [["Na", "4a", 0, 0, 0], ["Na", "8b", 0.25, 0.25, 0.24], ["Co", "4a", 0, 0, 0.5529], ["O", "8c", 0, 0.1876, 0.4713], ["O", "8d", 0.2142, 0, 0.6927]], "relaxed_in": "r²SCAN+U (U = 2.3 eV on Co)", "starting_structure": "a calculated one from the Alexandria database"}, "ground_state": {"method": "r²SCAN+U", "program": "dft", "energy_above_hull_meV_per_atom": 95, "magnetic_order": "antiferromagnetic"}, "notes_on_the_results": {"notes": ["Every transition is moved up by 1.17 eV, which makes the least direct gap 2.41 eV, as in HSE06. The band gap in HSE06 is 2.18 eV, and without phonons nothing is absorbed between the two.", "The transition across r²SCAN+U's least direct gap is weak: its Kane energy 2|p|²/m is 0.06 eV, as a mean over polarisations (0.18 along a, 0.00 along b and 0.00 along c). The first transition at that point whose mean Kane energy is 1 eV or more lies 2.37 eV higher.", "Some polarisation reaches 1 per μm at 2.41 eV, and at 2.60 eV all of them do, a spread of 0.19 eV. By axis, it is first reached at 2.41 eV along a, 2.60 eV along b and 2.51 eV along c.", "Up to 9 eV, the mean ε₂, smoothed by 0.1 eV, has 5 peaks, of which the lowest in energy and the most prominent are 6.3 at 3.1 eV, 5.6 at 4.7 eV, 4.4 at 5.2 eV and 3.5 at 6.6 eV.", "The mean index rises by 0.4039 from 656 to 486 nm, for an Abbe number of 3.4, which doesn't count, since the crystal absorbs at or near those wavelengths.", "Sunlight (AM1.5G) offers 10.9 mA/cm² above the band gap of 2.18 eV, of which a film 500 nm thick on a mirror, with no reflection at its front, absorbs 7.3 by direct transitions. With only the radiative loss of a perfect absorber with that gap, a film's efficiency would be 12.7%.", "The remaining notes are on the crystal's structure and ground state.", "The crystal's relaxation began in space group I-42m with 8 atoms in the primitive cell, and didn't keep that symmetry."]}, "run_times": {"this_property": ["HSE06 single point with band energies (16 atoms, 54 k-points, bands at 4 k-points, spin-polarised): 22 s on 16 vCPUs (AMD EPYC).", "r²SCAN+U single point with independent-particle optics (16 atoms, 192 k-points, 48-point k-mesh for the optics, 124 bands, k·p interpolation between the k-points, spin-polarised): 54 s on 16 vCPUs (Intel Xeon).", "r²SCAN+U single point with independent-particle optics (16 atoms, 192 k-points, 1 k-point for the optics, 31 empty bands, spin-polarised): 28 s on 16 vCPUs (Intel Xeon).", "Together these used 28 vCPU-minutes."]}}